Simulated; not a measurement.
{"formula": "NpBr2Cl2", "space_group": "Cmmm", "property": "refractive index and optical absorption", "method": {"name": "r²SCAN+rVV10 by independent particles, moved to HSE06's gap, without excitons, local fields, phonons or spin–orbit coupling", "program": "dft", "known_error": "We have no test on magnets, and in our tests on 54 other crystals with direct gaps over 1.2 eV, it missed the refractive index measured below the gap by 3% on average."}, "notes": ["Spin–orbit coupling, which is left out, splits a partly filled f shell, and may change the gap and this spectrum markedly.", "The onsets share the error of HSE06's gap. We have no test on such magnets, and in our tests on four magnetic dioxides of actinides HSE06 missed the measured gap by 0.3 eV on average.", "The remaining notes are on the crystal's structure and ground state.", "A partly filled 5f shell has several states in r²SCAN, and a calculation can end in one that is up to 0.1 eV per atom above the lowest, with another gap and another ranking of the magnetic orders.", "The ground state's moments on neptunium are the spins alone, without the orbital moments that spin–orbit coupling brings. The real moments on neptunium, and their order, may be quite different, or they may vanish.", "r²SCAN puts the filled 5f levels of neptunium too high and the empty ones too low, so the real gap may be much wider than r²SCAN's, as it was by 1.5 to 2 eV in our tests of three dioxides.", "r²SCAN+rVV10 can choose the wrong magnetic order, or give one to a crystal that really has none."], "caution": "Some of these results are doubtful; see the notes after them.", "values": {"refractive_index_at_long_wavelengths": 1.95, "electronic_permittivity": 3.79, "refractive_index_at_589_nm": 2.03, "refractive_index_at_589_nm_by_polarisation": {"along a": 1.85, "along b": 2.24, "along c": 1.97}, "birefringence_at_long_wavelengths": 0.326, "birefringence_at_589_nm": 0.391, "abbe_number": null, "onset_of_direct_absorption_at_1_per_μm_eV": 2.93, "onset_above_band_gap_eV": 0.32, "onset_of_direct_absorption_at_10_per_μm_eV": 3.67, "direct_absorption_at_589_nm_per_μm": 0, "efficiency_of_an_ideal_solar_cell_0.5_μm_thick_by_direct_absorption_percent": 5.2}, "structure": {"cell": {"a": 8.383, "b": 9.1, "c": 4.146}, "sites": [["Np", "2a", 0, 0, 0], ["Br", "4i", 0, 0.292, 0], ["Cl", "4h", 0.2057, 0, 0.5]], "relaxed_in": "r²SCAN+rVV10", "starting_structure": "a calculated one from the Alexandria database"}, "ground_state": {"method": "r²SCAN+rVV10", "program": "dft", "energy_above_hull_meV_per_atom": 23, "magnetic_order": "antiferromagnetic", "kind_of_order_is_decided_in_this_method": false}, "notes_on_the_results": {"notes": ["Every transition is moved up by 1.43 eV, which makes the least direct gap 2.74 eV, as in HSE06. The band gap in HSE06 is 2.61 eV, and without phonons nothing is absorbed between the two.", "The transition across r²SCAN+rVV10's least direct gap is forbidden or nearly so: its Kane energy 2|p|²/m is under 0.01 eV. No transition at that point up to 3.0 eV higher has a mean Kane energy of 1 eV.", "Some polarisation reaches 1 per μm at 2.90 eV, and at 3.36 eV all of them do, a spread of 0.46 eV. By axis, it is first reached at 2.91 eV along a, 2.94 eV along b and 2.93 eV along c. In between, the strongest absorption falls back to 1.5 per μm, at 3.25 eV.", "Up to 10 eV, the mean ε₂, smoothed by 0.1 eV, has 6 peaks, of which the lowest in energy and the most prominent are 0.50 at 3.0 eV, 3.0 at 5.2 eV, 3.7 at 6.4 eV and 3.7 at 7.6 eV.", "The mean index rises by 0.0767 from 656 to 486 nm, for an Abbe number of 13.4, which doesn't count, since the crystal absorbs at or near those wavelengths.", "Sunlight (AM1.5G) offers 4.9 mA/cm² above the band gap of 2.61 eV, of which a film 500 nm thick on a mirror, with no reflection at its front, absorbs 2.5 by direct transitions. With only the radiative loss of a perfect absorber with that gap, a film's efficiency would be 5.2%. That is as uncertain as the absorption near the edge.", "The shift exceeds the gap that it corrects, so the strength of the absorption near the edge is uncertain. Where that absorption is strong, the index is uncertain too, even at long wavelengths. In a magnet one shift for all transitions is crude, and those within an ion's own shell, which colour many such crystals, are missing. Local fields would lower the index and the absorption most for light polarised perpendicular to its chains. With Np, spin–orbit coupling could lower the edge by anything from almost nothing to about 1.2 eV, and no value from this spectrum is corrected for that. If p, d or f levels of Np form a band edge, spin–orbit coupling mixes them, which can brighten a weak or forbidden transition, though not one that parity forbids, and can shrink the spread between polarisations. r²SCAN+rVV10 misplaces the f levels of Np, so the transitions from or to them are unreliable.", "The order of its spins splits polarisations that the given structure makes alike, so the spread of the onsets is unsure, and the birefringence may owe something to that order.", "The remaining notes are on the crystal's structure and ground state.", "Its orders lie further apart than couplings of spins could put them, mostly by their fillings of the 5f orbitals, so the order is in doubt."]}, "run_times": {"this_property": ["HSE06 single point with band energies, 2 runs (10 atoms, 30 k-points, bands at 6 k-points, spin-polarised): 2.1 to 8.3 min each on 16 vCPUs.", "PBEsol+U single point, 3 runs (10 atoms, 8 k-points, spin-polarised): 11 to 38 s each on 4 vCPUs (Intel Xeon), summing to 65 s.", "PBEsol+U search for the lowest filling of the orbitals (10 atoms, 8 k-points, spin-polarised, light settings): 71 s on 4 vCPUs (Intel Xeon).", "r²SCAN+rVV10 single point with independent-particle optics, 2 runs (10 atoms, 120 k-points, spin-polarised): 90 s (1 k-point for the optics, 41 empty bands) and 13 min (80 empty bands, k·p interpolation between the k-points) on 16 vCPUs (Intel Xeon).", "Together these used 6.7 vCPU-hours."]}}